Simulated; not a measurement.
{"formula": "Au5AlSn4", "space_group": "P-1", "property": "orbital make-up of the electronic states", "method": {"name": "r²SCAN, with Löwdin's projections of the states", "program": "our DFT code", "known_error": "In our tests on 61 crystals, our DFT code and VASP agreed within 0.05 eV on a centre and 1 point on a share nine times in ten, but another choice of orbitals often changes a share by 10 to 60% of itself, and typically moves a centre by 0.1 eV, or by 0.3 for an early metal's d and 0.7 for a metal's p."}, "notes": ["Our DFT code projects the states on free atoms' orbitals, made orthogonal by Löwdin's method, and our own script averages over energy, so counts and shares are approximate.", "A shell's centre is the mean energy of the middle 80% of its filled states, over all its element's atoms, and its marks are the means around their 10% and 90% points. Its count includes its share of the bonds, so a formally empty shell has one too.", "Energies are from the Fermi level, and states are counted down to −12 eV, or −17 for Al 3p, Sn 5s and Sn 5p. A shell may have gaps between its marks, so its centre is a mean and needn't be a level. Weight in a distant band can pull a mark far out, and the centre too.", "Densities of states are of both spins, and are converged to about 5%, except beside narrow peaks and in dips. Those at the Fermi level are averaged over about 0.1 eV, so beside a steep edge they take in its tail.", "The rest of the states lies in shells that aren't named, such as most elements' outer s, or in no orbital, as between the atoms. Most metals' empty p shells aren't projected on, so their neighbours' counts and shares take in part of that weight.", "These states are calculated without spin–orbit coupling, which would split Au 5d and Sn 5p."], "caution": "The crystal's structure or ground state is in some doubt; see the notes after the results.", "structure": {"cell": {"a": 5.55, "b": 6.196, "c": 7.122, "alpha": 86.33, "beta": 113.71, "gamma": 105.35}, "sites": [["Au", "1a", 0, 0, 0], ["Au", "2i", 0.1767, 0.8557, 0.6093], ["Au", "2i", 0.393, 0.6566, 0.1958], ["Al", "1d", 0.5, 0, 0], ["Sn", "2i", 0.1308, 0.4259, 0.7979], ["Sn", "2i", 0.3488, 0.2313, 0.3715]], "relaxed_in": "r²SCAN", "starting_structure": "a calculated one from the Alexandria database"}, "values": {"filled_shells": {"Au 5d": {"electrons_per_atom": 9.6, "centre_eV": -5.05, "lower_mark_eV": -6.3, "upper_mark_eV": -3.7}, "Al 3p": {"electrons_per_atom": 2.1, "centre_eV": -4.17, "lower_mark_eV": -8.2, "upper_mark_eV": -0.6}, "Sn 5s": {"electrons_per_atom": 1.7, "centre_eV": -6.97, "lower_mark_eV": -9.8, "upper_mark_eV": -1.7}, "Sn 5p": {"electrons_per_atom": 2.5, "centre_eV": -3.57, "lower_mark_eV": -7.3, "upper_mark_eV": -0.5}}, "states_at_the_fermi_level_per_eV_per_atom": 0.36, "mean_states_per_eV_per_atom_in_ranges_from_the_fermi_level": {"−1.5 to 0 eV": 0.37, "−0.3 to 0 eV": 0.36, "0 to 0.3 eV": 0.38, "0 to 1.5 eV": 0.38}, "shares_at_the_fermi_level_percent": {"Sn 5p": 51, "Au 5d": 12, "Al 3p": 10, "Sn 5s": 9, "the rest": 18}, "states_at_the_fermi_level_per_eV_per_atom_of_its_element": {"Au 5d": 0.084, "Al 3p": 0.37, "Sn 5s": 0.083, "Sn 5p": 0.46}}, "ground_state": {"method": "r²SCAN", "program": "our DFT code", "energy_above_hull_meV_per_atom": 76, "magnetic_order": "none"}, "notes_on_the_results": {"notes": ["Within 1.5 eV of the Fermi level the density of states, per eV and atom and averaged over about 0.1 eV, is highest (0.40) at −0.50 eV. Within 1.5 eV of the Fermi level it is lowest (0.34) at the lower end of that range.", "The remaining notes are on the crystal's structure and ground state.", "The crystal's relaxation moved far from the starting structure."]}, "run_times": {"this_property": ["Our DFT code, r²SCAN single point with density of states (10 atoms, 252 k-points, 1,430-point k-mesh for the density of states): 62 s on 16 vCPUs (AMD EPYC)."]}}